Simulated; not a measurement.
{"formula": "PaPuP2", "space_group": "R-3m", "property": "relaxed structure and formation energy", "method": {"name": "r²SCAN", "program": "dft", "known_error": "On compounds of Pa to Cm in our tests, with or without rVV10, it missed over 50 measured formation enthalpies by 0.07 to 0.08 eV per atom and 147 volumes by 2.2% on average."}, "notes": ["A learned potential took the relaxation's first steps, and DFT finished it. No distortion of lower symmetry was looked for, except any that an order of spins or orbitals brings, so the crystal may be unstable against one.", "The values with spin–orbit coupling rest on a further run, with no atom moved and the spins started along c. All the others leave it out. With Pa to Cm we haven't tested the coupling's effect on the formation energy against measurement, and it can differ much between functionals and between programs.", "The hull is built from a list of measured and predicted phases of these elements, in the same method. Most of those were relaxed by a learned potential and then loosely by DFT, which in a few left the potential's cell as it was.", "In our tests the cohesive energies of Th to Cm missed by up to 1 eV per atom.", "The density takes Pu's mass number as 244.", "The states at the Fermi level are averaged over about 0.1 eV.", "Our list of phases has no other structure of this formula, so none was compared.", "Few compounds of Pa have been made, so a missing competing phase is likelier than usual.", "A partly filled 5f shell has several states in r²SCAN, and a calculation can end in one that is up to 0.1 eV per atom above the lowest, with another gap and another ranking of the magnetic orders. In our tests, r²SCAN's volumes for metals with moments on plutonium ran from 6% too small to 10% too large.", "The moments on plutonium are the spins alone, without the orbital moment, which opposes the spin and is usually as large or larger. The real moments on plutonium, and their order, may be quite different, and in many such metals they vanish. With five 5f electrons plutonium's real moment is about 1 μB at most, and with six it is zero, so a larger spin here doesn't mean a larger real moment.", "Protactinium and plutonium have no stable isotopes, so this crystal is radioactive.", "DFT can miss strong correlation in the 5f bands of protactinium and plutonium, so the real states at the Fermi level may be quite different.", "r²SCAN can give a metal moments that are too large, or that the real one lacks, and can choose the wrong order."], "caution": "Some of these results are doubtful; see the notes after them.", "values": {"formation_energy_eV_per_atom": -1.513, "energy_above_hull_meV_per_atom": 0, "cohesive_energy_eV_per_atom": 5.61, "band_gap_eV": 0.0, "states_at_fermi_level_per_eV_per_atom": 0.68, "unenhanced_sommerfeld_coefficient_mJ_per_K2_per_mol_of_atoms": 1.61, "density_g_per_cm3": 9.84, "volume_Å3_per_atom": 22.66, "magnetic_order": "ferromagnetic", "kind_of_order_is_decided_in_this_method": true, "net_moment_μB_per_formula_unit": 4.92, "formation_energy_with_spin_orbit_eV_per_atom": -1.538, "band_gap_with_spin_orbit_eV": 0.0, "states_at_fermi_level_with_spin_orbit_per_eV_per_atom": 0.84, "dimensions_of_bonding": 3, "is_polar": false, "nearest_neighbours_Å": {"Pa–P": 2.81, "Pu–P": 2.85}, "neighbours": {"Pa": "6 P at 2.81 Å [PaP₆ octahedron]", "Pu": "6 P at 2.85 Å [PuP₆ octahedron]", "P": "3 Pa at 2.81 Å and 3 Pu at 2.85 Å"}, "shortest_distances_of_other_pairs_Å": {"Pa–Pa": 3.98, "Pu–Pu": 3.98}, "lowest_mixture_of_other_formulas": [{"formula": "PaPu2P3", "space_group": "Immm", "share_of_atoms": 0.6, "formation_energy_eV_per_atom": -1.53, "structure_is_from": "Alexandria"}, {"formula": "Pa3PuP4", "space_group": "Pm-3m", "share_of_atoms": 0.4, "formation_energy_eV_per_atom": -1.487, "structure_is_from": "Alexandria"}], "energy_above_that_mixture_meV_per_atom": -1}, "structure": {"cell": {"a": 3.98, "c": 19.816}, "sites": [["Pa", "3a", 0, 0, 0], ["Pu", "3b", 0, 0, 0.5], ["P", "6c", 0, 0, 0.252]], "relaxed_in": "r²SCAN", "before_relaxation": {"source": "a calculated one from the Alexandria database", "space_group": "R-3m", "cell": {"a": 3.99, "c": 19.419}, "sites": [["Pa", "3a", 0, 0, 0], ["Pu", "3b", 0, 0, 0.5], ["P", "6c", 0, 0, 0.2506]]}}, "notes_on_the_results": {"notes": ["Through its 6 P, Pa shares edges with 6 Pa and 6 Pu, and corners with 6 Pu. Through its 6 P, Pu shares edges with 6 Pa and 6 Pu, and corners with 6 Pa.", "The formation energy is relative to tetragonal Pa, distorted δ-Pu (not its usual form, antiferromagnetic in r²SCAN, unlike the real metal) and black P (measured enthalpies usually start from red P or else from white P, which lies higher).", "The relaxed crystal is itself among the listed phases, one from Alexandria.", "Spin–orbit coupling's change in the states at the Fermi level is so large that it may come from a sharp peak in the density of states, and is then unreliable."]}, "run_times": {"relaxation_and_ground_state": ["The learned potential PET-OMat, first guess at the structure, which DFT may not use (4 atoms): 6 s on 4 vCPUs (Intel Xeon).", "r²SCAN single point, 7 runs (spin-polarised): from 10 s (4 atoms, 108 k-points) to 2.6 min (8 atoms, 196 k-points, light settings) on 4 vCPUs (AMD EPYC), summing to 6.7 min.", "r²SCAN single point, 5 runs (spin-polarised): from 34 s (8 atoms, 675 k-points) to 17 min (16 atoms, 784 k-points) on 16 vCPUs (Intel Xeon), summing to 22 min.", "r²SCAN relaxation (4 atoms, 500 k-points, spin-polarised, 6 steps): 52 s on 4 vCPUs (AMD EPYC).", "r²SCAN relaxation, 6 runs (spin-polarised): from 44 s (8 atoms, 256 k-points, 5 steps) to 4.6 min (16 atoms, 120 k-points, 4 steps) on 16 vCPUs (Intel Xeon), summing to 18 min.", "r²SCAN single point with band energies (4 atoms, 3,136 k-points, bands at 266 k-points, spin-polarised): 73 s on 16 vCPUs (Intel Xeon).", "r²SCAN single point with density of states (4 atoms, 1,728 k-points, spin-polarised): 37 s on 16 vCPUs (Intel Xeon).", "r²SCAN+SOC single point with density of states (4 atoms, 1,728 k-points): 84 s on 16 vCPUs (AMD EPYC).", "Together these used 12 vCPU-hours."]}}